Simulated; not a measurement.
{"formula": "BiCuPtS3", "space_group": "P2_12_12_1", "property": "Seebeck coefficient against doping and temperature", "of": {"carriers": "electrons"}, "method": {"name": "Boltzmann equation at a constant relaxation time, on r²SCAN's bands with spin–orbit coupling", "program": "The DFT code and BoltzTraP2 26.3.1", "known_error": "In our tests on 18 doped crystals with gaps under 1 eV in r²SCAN, it missed 76 measured coefficients by 24 μV/K in the median, and nine in ten by under 100. Our checks add no k-points between the lines that a note describes, so a value can occasionally be off by several times what they show, above all where many bands cross near an edge, as in a supercell."}, "notes": ["The undoped values hang on the gap, and the coefficient above all on the assumption that electrons and holes have the same relaxation time. At 300 K they hold only for a perfect crystal, since a real one's defects can outnumber so few carriers.", "Each mass is that of one parabolic band with as many electrons and the same conductivity or Seebeck coefficient. Those are of the electrons alone, and count the undoped crystal's own among them.", "The values without an axis are for grains of all orientations side by side.", "While one sign of carrier conducts, the coefficient depends on how the relaxation time changes with energy, and not on its length. The second set of values has scattering in proportion to the density of states, which in doped crystals missed measurements by more, nearly always falling short, and sometimes had the wrong sign.", "Doping only moves the Fermi level in the static crystal's bands, which is crude at 10²¹ per cm³. Phonon drag and polarons are left out, and whether the crystal can be so doped or so heated isn't calculated.", "The remaining notes are on the crystal's structure and ground state.", "The ground state's band edges weren't searched for again with spin–orbit coupling, so its gap with that may be too wide. The ground state's two gaps alone don't show whether spin–orbit coupling has inverted the bands.", "r²SCAN puts Cu's and Ag's filled d levels too high, so such a compound's gap is typically 0.6 to 1.1 eV too narrow, and can close.", "With spin–orbit coupling a gap in r²SCAN is usually too narrow, unless the bands are inverted, so it needn't be nearer the real one than the gap without."], "caution": "Some of these results are doubtful; see the notes after them.", "structure": {"cell": {"a": 4.951, "b": 7.755, "c": 12.642}, "sites": [["Bi", "4a", 0.0901, 0.1191, 0.1307], ["Cu", "4a", 0.0226, 0.119, 0.4389], ["Pt", "4a", 0.0049, 0.6324, 0.7496], ["S", "4a", 0.2342, 0.6357, 0.9127], ["S", "4a", 0.2392, 0.1266, 0.9109], ["S", "4a", 0.2379, 0.3809, 0.704]], "relaxed_in": "r²SCAN", "starting_structure": "a calculated one from the Materials Project"}, "values": {"net_doping_per_cm3": [1e+18, 1e+19, 1e+20, 1e+21], "seebeck_coefficient_microvolt_per_K": {"300 K": [-487, -290, -118, -65], "600 K": [-218, -388, -229, -104], "900 K": [-67, -141, -271, -131]}, "seebeck_coefficient_with_scattering_by_density_of_states_microvolt_per_K": {"300 K": [-445, -247, -56, 6], "600 K": [-342, -318, -133, -6], "900 K": [-197, -220, -188, -43]}, "seebeck_coefficient_by_axis_microvolt_per_K": {"a": {"300 K": [-506, -309, -130, -86], "600 K": [-178, -413, -259, -125], "900 K": [-13, -100, -291, -148]}, "b": {"300 K": [-474, -277, -99, -52], "600 K": [-131, -354, -199, -87], "900 K": [0, -75, -240, -118]}, "c": {"300 K": [-494, -298, -131, -63], "600 K": [-325, -408, -240, -103], "900 K": [-157, -218, -284, -130]}}, "conductivity_over_relaxation_time_1e18_per_ohm_m_s": {"300 K": [0.038, 0.38, 3.2, 16], "600 K": [0.08, 0.26, 2.3, 14], "900 K": [0.58, 0.62, 1.8, 12]}, "conductivity_over_relaxation_time_by_axis_1e18_per_ohm_m_s": {"a": {"300 K": [0.017, 0.17, 1.6, 11], "600 K": [0.044, 0.14, 1.3, 10], "900 K": [0.39, 0.41, 1.1, 8.7]}, "b": {"300 K": [0.051, 0.5, 3.9, 13], "600 K": [0.098, 0.3, 2.4, 11], "900 K": [0.64, 0.67, 1.7, 9.9]}, "c": {"300 K": [0.047, 0.46, 4.2, 25], "600 K": [0.096, 0.35, 3.2, 21], "900 K": [0.7, 0.78, 2.5, 18]}}, "undoped_seebeck_coefficient_microvolt_per_K": {"300 K": -208, "600 K": -93, "900 K": -58}, "undoped_seebeck_coefficient_with_scattering_by_density_of_states_microvolt_per_K": {"300 K": -494, "600 K": -297, "900 K": -193}, "undoped_seebeck_coefficient_by_axis_microvolt_per_K": {"a": {"300 K": -248, "600 K": -33, "900 K": -3}, "b": {"300 K": -34, "600 K": -1, "900 K": 8}, "c": {"300 K": -454, "600 K": -226, "900 K": -149}}, "undoped_conductivity_over_relaxation_time_1e18_per_ohm_m_s": {"300 K": 0.00026, "600 K": 0.072, "900 K": 0.57}, "undoped_conductivity_over_relaxation_time_by_axis_1e18_per_ohm_m_s": {"a": {"300 K": 0.00011, "600 K": 0.041, "900 K": 0.39}, "b": {"300 K": 0.00041, "600 K": 0.092, "900 K": 0.64}, "c": {"300 K": 0.00027, "600 K": 0.083, "900 K": 0.7}}, "undoped_carriers_of_each_sign_per_cm3": {"300 K": 4400000000000000.0, "600 K": 1.7e+18, "900 K": 2e+19}, "fermi_level_above_the_conduction_band_bottom_eV": {"300 K": [-0.09, -0.03, 0.06, 0.2], "600 K": [-0.2, -0.12, 0.01, 0.18], "900 K": [-0.2, -0.18, -0.07, 0.14]}, "conductivity_mass_in_electron_masses": {"300 K": [0.74, 0.75, 0.87, 1.8], "600 K": [1.1, 1.1, 1.2, 2.0], "900 K": [1.6, 1.6, 1.7, 2.3]}, "seebeck_mass_in_electron_masses": {"300 K": [0.95, 0.94, 0.95, 2.2], "600 K": [1.2, 1.2, 1.3, 1.9], "900 K": [1.5, 1.5, 1.5, 1.7]}, "highest_power_factor_over_relaxation_time_1e10_W_per_m_K2_s": {"300 K": 6.9, "600 K": 16, "900 K": 22}, "doping_at_that_power_factor_per_cm3": {"300 K": 9e+20, "600 K": 6e+20, "900 K": 6e+20}, "seebeck_coefficient_at_that_power_factor_microvolt_per_K": {"300 K": -69, "600 K": -126, "900 K": -164}, "with_a_coefficient_of_at_least_100_microvolt_per_K": {"highest_power_factor_over_relaxation_time_1e10_W_per_m_K2_s": {"300 K": 4.7}, "doping_at_that_power_factor_per_cm3": {"300 K": 6e+19}, "seebeck_coefficient_at_that_power_factor_microvolt_per_K": {"300 K": -154}}, "gap_of_these_bands_eV": 0.47}, "ground_state": {"method": "r²SCAN", "program": "dft", "energy_above_hull_meV_per_atom": 0, "magnetic_order": "none"}, "notes_on_the_results": {"notes": ["The undoped crystal's own electrons and holes change the coefficient by 10 μV/K or more up to 10¹⁹ per cm³ at 600 K and up to 10²⁰ at 900 K, and the second set's often at heavier doping and lower temperature too. Those values hang on the gap, and on giving electrons and holes the same relaxation time. r²SCAN usually makes a gap too narrow.", "The bands have a gap of 0.47 eV, against a gap of 0.68 eV without spin–orbit coupling.", "The sums count the calculated bands' states within 1.2 eV of the band edges, with BoltzTraP2's limit on the Fermi function's argument (fd._FD_XMAX) set to 60. For the second set, our script finds the mean squared velocity at each energy in bins of 0.005 meV, on up to eight randomly shifted k-meshes.", "BoltzTraP2 interpolated the bands from 322 k-points that symmetry leaves distinct, and misses further points near the edges by about 4 meV. The crystal's lattice planes lie up to 12.6 Å apart, so each k-point near a band edge was put on a line of 12 across the zone, at right angles to those planes. As a check, the sums were repeated with lines of half as many, and with a Fourier series that is smoother from one line to the next, each time with other random shifts. That changes the given tables of Seebeck coefficients and conductivities by 5% or less, with a coefficient's size taken as at least 86 μV/K and at most 500.", "The highest power factor is sought among the dopings of 10¹⁷ to 10²¹ per cm³ that give the coefficient the carriers' own sign, and leave the Fermi level within 0.5 eV of the gap. At 300 K its coefficient is under 100 μV/K in size, so the carriers' own conduction of heat would leave a poor thermoelectric."]}, "run_times": {"this_property": ["r²SCAN+SOC single point with band energies, 3 runs (24 atoms, 40 k-points): from 81 s (bands at 28 k-points) to 3.1 min (bands at 91 k-points) on 16 vCPUs (Intel Xeon), summing to 6.2 min.", "r²SCAN+SOC single point with band energies, 2 runs (24 atoms, 40 k-points): 2.8 min (bands at 103 k-points) and 6.8 min (bands at 104 k-points) on 16 vCPUs (Intel Xeon).", "BoltzTraP2, band interpolation and Boltzmann transport, 3 runs (24 atoms, 36 bands): from 16 s (223 irreducible k-points) to 18 s (322 irreducible k-points) on 4 vCPUs (AMD EPYC), summing to 51 s.", "Together these used 4.3 vCPU-hours."]}}